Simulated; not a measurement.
{"formula": "Cd4ZnO5", "space_group": "R3m", "property": "dielectric response", "method": {"name": "r²SCAN perturbation theory, at 0 K", "program": "dft", "known_error": "In our tests against measurements, in r²SCAN, electronic permittivities were typically 5% off (81 crystals)."}, "notes": ["The remaining notes are on the crystal's structure and ground state.", "The gap of an oxide of Zn, Cd, In or tetravalent Sn in r²SCAN is often half the real one."], "caution": "Some of these results are doubtful; see the notes after them.", "structure": {"cell": {"a": 3.489, "c": 43.648}, "sites": [["Cd", "3a", 0, 0, 0], ["Cd", "3a", 0, 0, 0.1951], ["Cd", "3a", 0, 0, 0.4025], ["Cd", "3a", 0, 0, 0.5975], ["Zn", "3a", 0, 0, 0.7985], ["O", "3a", 0, 0, 0.0499], ["O", "3a", 0, 0, 0.245], ["O", "3a", 0, 0, 0.4529], ["O", "3a", 0, 0, 0.6475], ["O", "3a", 0, 0, 0.8428]], "relaxed_in": "r²SCAN", "starting_structure": "a calculated one from the Alexandria database"}, "values": {"static_permittivity": null, "electronic_permittivity": null, "ionic_permittivity": null, "refractive_index": null, "principal_refractive_indices": null, "birefringence": null, "reflectance_below_the_gap": null, "electronic_polarisability_Å3_per_formula_unit": null, "static_permittivity_tensor": null, "electronic_permittivity_tensor": null, "born_charges_e": null, "infrared_active_frequencies_cm-1": null, "permittivity_that_each_adds": null, "other_optical_frequencies_cm-1": null, "highest_polar_longitudinal_frequency_cm-1": null}, "ground_state": {"method": "r²SCAN", "program": "dft", "energy_above_hull_meV_per_atom": 110, "magnetic_order": "none"}, "notes_on_the_results": {"notes": ["The k-mesh may be coarse for the vibrations. It wasn't refined further, since a small error in their forces would change the static permittivity by under 4%.", "The numbers that follow are only as calculated, and are too unsure to count as results. In r²SCAN the least direct gap is only 0.13 eV, under our limit of 0.3 eV, below which the response to a field may not be converged.", "Electronic permittivity ε∞, with the ions held: 8.73 in the plane of a and b and 8.13 along c, with a mean of 8.53. Well below the gap and above the vibrations, the mean gives a refractive index of 2.921, and the birefringence is 0.103, with the lower index for a field along c. The least direct gap is only 0.13 eV in r²SCAN, whose gaps are usually too narrow, so the electronic permittivity and the figures that grow with it may be too large. In our tests r²SCAN's ε∞ was 7% above measurement in GaAs, but 29% in Cu₂O, whose band edge has d states.", "Born charges in e, as means over directions, with their range over an element's sites: Cd +2.34 to +2.40, Zn +2.30, O −2.36 to −2.33.", "Static permittivity, with the ions free and the cell held: 15.1 in the plane of a and b and 12.9 along c, with a mean of 14.4. Of the 5.84 that the ions add to the mean permittivity, 2.00 comes from the vibration at 351 cm⁻¹ (kinetic energy 88% O and 12% Cd), 1.99 from that at 262 cm⁻¹ (84% O and 15% Zn) and 1.54 from that at 373 cm⁻¹ (86% O). The polar vibrations' mean frequency, weighted by what each adds and taken over inverse squares, is 316 cm⁻¹. That leaves out those under 262 cm⁻¹, which together add only 0.04.", "Optical vibrations at Γ, without the longitudinal shift, run from 26 to 551 cm⁻¹, and number 27. The lowest optical vibration's kinetic energy is 74% Cd, 13% Zn and 12% O, and the highest one's 91% O. With the field that a long polar wave brings, the highest frequency in any direction is 555 cm⁻¹."]}, "run_times": {"this_property": ["r²SCAN DFPT Γ-point phonons, permittivity and Born charges with their ground state (10 atoms, 242 k-points, 3,872-point k-mesh for the density and further k-points of its own for the field's response): 4.4 min on 16 vCPUs (Intel Xeon)."]}}